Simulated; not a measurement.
{"material": "amorphous Si₀.₉Ba₀.₁O₁.₆₃N₀.₁₈ on GaN", "family": "amorphous insulators on GaN and silicon carbide", "design": {"channel": "GaN", "host": "Si", "guest": "Ba", "share": 0.1, "nitrogen": 0.1}, "what": "one periodic stack of amorphous Si₀.₉Ba₀.₁O₁.₆₃N₀.₁₈ and GaN(0001), with two interfaces", "formula": "Ba4Ga120H18N128O77Si38", "method": "Quenched from the melt with the learned potential PET-MAD, and partly relaxed in r²SCAN with the channel's inner planes held. The barriers use this stack's line-up, HSE06 edges for the channel, and dielectric-dependent PBE0 edges for the vibrating glass. The channel is two mirrored halves, whose backs are capped with hydrogen and face each other across a gap.", "check_against_measurements": {"summary": "Barriers for holes were compared with 18 photoemission values from three groups, mostly of simple oxides on GaN. A change of insulator within one group's values was 0.63 eV off, against 1.03 eV for predicting no change, but among the metal oxides alone it was hardly better than predicting no change. Barriers for electrons failed the same check (1.6 eV off, no better than no change), and oxynitrides, the interface's own dipole and the other properties are unchecked.", "properties": {"barrier for holes": {"bar": "missed, with an error in a change of 0.63 eV, where 0.5 was allowed and predicting no change gives 1.03", "least_change_taken_as_resolved": "0.65 eV"}}, "failed": {"barrier for electrons": "an error in a change of 1.63 eV, against a bar of 0.50 and 1.60 for predicting no change"}}, "known_limit": "Against 12 measured cases on GaN and SiC, ten of this method's conduction edges were within about 0.8 eV, as often high as low. MgO's was about 3 eV too low, and that of an oxide of Al and Ti 1.5 eV too high. So a change in the barrier for electrons between insulators was no better than predicting none.", "caveats": ["By our own rule, a cell is partly crystallised if its cations' strongest Bragg peak is over half a perfect crystal's. Glassy ones have 0.15 to 0.4 of it, and some lie between.", "The hybrid's gaps of these glasses can miss those of real films by about 2 eV either way. Silica's is 9.9 eV against a measured 8.9 (Afanas'ev and Stesmans, 2000), and MgO's barriers on GaN are 2.3 eV for holes and 0.1 for electrons, against a measured 1.2 and 2.8 (Supardan and colleagues, 2019)."], "against_photoemission": "This very pair wasn't compared. In the check's SiO₂ on GaN, the barrier for holes is within 0.1 eV of the median of 2 series of measurements (whose values span 1.2 eV). Nitrogen moves the valence edge, and this design may miss by another amount.", "quench_ps": 13.8, "partly_crystallised": false, "strongest_bragg_peak_of_the_cations": 0.153, "barriers_ev": {"electrons": 3.315, "holes": 0.833}, "r2scan_gap_at_one_k_point_ev": 0.017, "largest_force_left_ev_angstrom": 0.138, "structure_from_learned_potential": {"lattice_angstrom": [[9.567, 5.524, 0.0], [-9.567, 5.524, 0.0], [0.0, 0.0, 47.29]], "sites_fractional": [["Ga", 0.9919, 0.5045, 0.5907], ["Ga", 0.1614, 0.8328, 0.592], ["Ga", 0.9963, 0.9939, 0.5932], ["Ga", 0.1456, 0.3185, 0.5909], ["Ga", 0.3211, 0.6594, 0.5913], ["Ga", 0.3308, 0.1761, 0.5954], ["Ga", 0.4961, 0.5033, 0.5936], ["Ga", 0.6622, 0.8435, 0.5919], ["Ga", 0.5031, 0.997, 0.5894], ["Ga", 0.6715, 0.3345, 0.5938], ["Ga", 0.8244, 0.6674, 0.5924], ["Ga", 0.8391, 0.1649, 0.5922], ["N", 0.1596, 0.6683, 0.5783], ["N", 0.3341, 0.0046, 0.5834], ["N", 0.1616, 0.1611, 0.5792], ["N", 0.3209, 0.4894, 0.581], ["N", 0.4883, 0.8258, 0.5784], ["N", 0.5026, 0.336, 0.5818], ["N", 0.6599, 0.6733, 0.5794], ["N", 0.8348, 0.9984, 0.5784], ["N", 0.6684, 0.1642, 0.58], ["N", 0.8269, 0.5029, 0.5787], ["N", 0.9958, 0.8285, 0.5788], ["N", 0.9934, 0.341, 0.5777], ["Ga", 0.1654, 0.6667, 0.5373], ["Ga", 0.3327, 0.001, 0.5385], ["Ga", 0.1658, 0.1653, 0.538], ["Ga", 0.3321, 0.4983, 0.5385], ["Ga", 0.4991, 0.8317, 0.5371], ["Ga", 0.5008, 0.334, 0.5392], ["Ga", 0.6661, 0.6678, 0.5382], ["Ga", 0.8341, 0.9996, 0.5376], ["Ga", 0.6682, 0.1676, 0.5379], ["Ga", 0.8325, 0.5006, 0.5377], ["Ga", 0.9989, 0.8324, 0.5378], ["Ga", 0.9993, 0.3346, 0.537], ["N", 0.0, 0.5, 0.5249], ["N", 0.1667, 0.8333, 0.5249], ["N", 0.0, 0.0, 0.5249], ["N", 0.1667, 0.3333, 0.5249], ["N", 0.3333, 0.6667, 0.5249], ["N", 0.3333, 0.1667, 0.5249], ["N", 0.5, 0.5, 0.5249], ["N", 0.6667, 0.8333, 0.5249], ["N", 0.5, 0.0, 0.5249], ["N", 0.6667, 0.3333, 0.5249], ["N", 0.8333, 0.6667, 0.5249], ["N", 0.8333, 0.1667, 0.5249], ["Ga", 0.0, 0.5, 0.4835], ["Ga", 0.1667, 0.8333, 0.4835], ["Ga", 0.0, 0.0, 0.4835], ["Ga", 0.1667, 0.3333, 0.4835], ["Ga", 0.3333, 0.6667, 0.4835], ["Ga", 0.3333, 0.1667, 0.4835], ["Ga", 0.5, 0.5, 0.4835], ["Ga", 0.6667, 0.8333, 0.4835], ["Ga", 0.5, 0.0, 0.4835], ["Ga", 0.6667, 0.3333, 0.4835], ["Ga", 0.8333, 0.6667, 0.4835], ["Ga", 0.8333, 0.1667, 0.4835], ["N", 0.1667, 0.6667, 0.4699], ["N", 0.3333, 1.0, 0.4699], ["N", 0.1667, 0.1667, 0.4699], ["N", 0.3333, 0.5, 0.4699], ["N", 0.5, 0.8333, 0.4699], ["N", 0.5, 0.3333, 0.4699], ["N", 0.6667, 0.6667, 0.4699], ["N", 0.8333, 1.0, 0.4699], ["N", 0.6667, 0.1667, 0.4699], ["N", 0.8333, 0.5, 0.4699], ["N", 0.0, 0.8333, 0.4699], ["N", 1.0, 0.3333, 0.4699], ["Ga", 0.1667, 0.6667, 0.4285], ["Ga", 0.3333, 1.0, 0.4285], ["Ga", 0.1667, 0.1667, 0.4285], ["Ga", 0.3333, 0.5, 0.4285], ["Ga", 0.5, 0.8333, 0.4285], ["Ga", 0.5, 0.3333, 0.4285], ["Ga", 0.6667, 0.6667, 0.4285], ["Ga", 0.8333, 1.0, 0.4285], ["Ga", 0.6667, 0.1667, 0.4285], ["Ga", 0.8333, 0.5, 0.4285], ["Ga", 0.0, 0.8333, 0.4285], ["Ga", 1.0, 0.3333, 0.4285], ["N", 0.0, 0.5, 0.415], ["N", 0.1667, 0.8333, 0.415], ["N", 0.0, 0.0, 0.415], ["N", 0.1667, 0.3333, 0.415], ["N", 0.3333, 0.6667, 0.415], ["N", 0.3333, 0.1667, 0.415], ["N", 0.5, 0.5, 0.415], ["N", 0.6667, 0.8333, 0.415], ["N", 0.5, 0.0, 0.415], ["N", 0.6667, 0.3333, 0.415], ["N", 0.8333, 0.6667, 0.415], ["N", 0.8333, 0.1667, 0.415], ["Ga", 0.0, 0.5, 0.3736], ["Ga", 0.1667, 0.8333, 0.3736], ["Ga", 0.0, 0.0, 0.3736], ["Ga", 0.1667, 0.3333, 0.3736], ["Ga", 0.3333, 0.6667, 0.3736], ["Ga", 0.3333, 0.1667, 0.3736], ["Ga", 0.5, 0.5, 0.3736], ["Ga", 0.6667, 0.8333, 0.3736], ["Ga", 0.5, 0.0, 0.3736], ["Ga", 0.6667, 0.3333, 0.3736], ["Ga", 0.8333, 0.6667, 0.3736], ["Ga", 0.8333, 0.1667, 0.3736], ["N", 0.1667, 0.6667, 0.3601], ["N", 0.3333, 1.0, 0.3601], ["N", 0.1667, 0.1667, 0.3601], ["N", 0.3333, 0.5, 0.3601], ["N", 0.5, 0.8333, 0.3601], ["N", 0.5, 0.3333, 0.3601], ["N", 0.6667, 0.6667, 0.3601], ["N", 0.8333, 1.0, 0.3601], ["N", 0.6667, 0.1667, 0.3601], ["N", 0.8333, 0.5, 0.3601], ["N", 0.0, 0.8333, 0.3601], ["N", 1.0, 0.3333, 0.3601], ["H", 0.3333, 1.0, 0.3385], ["H", 0.1667, 0.1667, 0.3385], ["H", 0.3333, 0.5, 0.3385], ["H", 0.5, 0.8333, 0.3385], ["H", 0.6667, 0.6667, 0.3385], ["H", 0.6667, 0.1667, 0.3385], ["H", 0.8333, 0.5, 0.3385], ["H", 0.0, 0.8333, 0.3385], ["H", 1.0, 0.3333, 0.3385], ["Ga", 0.9999, 0.5045, 0.9983], ["Ga", 0.1712, 0.8392, 0.0003], ["Ga", 0.0038, 0.9981, 0.006], ["Ga", 0.1724, 0.3396, 0.0052], ["Ga", 0.341, 0.68, 0.9983], ["Ga", 0.3466, 0.1677, 0.9992], ["Ga", 0.5, 0.4999, 0.0007], ["Ga", 0.6671, 0.8228, 0.0009], ["Ga", 0.5069, 0.0027, 0.0036], ["Ga", 0.6742, 0.3354, 0.0028], ["Ga", 0.8359, 0.6653, 0.9992], ["Ga", 0.8294, 0.1596, 0.9984], ["N", 0.1698, 0.6703, 0.0121], ["N", 0.3391, 0.0031, 0.0145], ["N", 0.1749, 0.1694, 0.0101], ["N", 0.3349, 0.5094, 0.0136], ["N", 0.5086, 0.8365, 0.0143], ["N", 0.5033, 0.334, 0.0142], ["N", 0.6683, 0.6588, 0.015], ["N", 0.8356, 0.9963, 0.0131], ["N", 0.6733, 0.1669, 0.0153], ["N", 0.8381, 0.5031, 0.0144], ["N", 0.0023, 0.8326, 0.0146], ["N", 0.9993, 0.3318, 0.0106], ["Ga", 0.1672, 0.667, 0.0542], ["Ga", 0.3338, 0.0002, 0.0556], ["Ga", 0.169, 0.1671, 0.0561], ["Ga", 0.3357, 0.5038, 0.0555], ["Ga", 0.5009, 0.8331, 0.0555], ["Ga", 0.5009, 0.3339, 0.0553], ["Ga", 0.6674, 0.6653, 0.0555], ["Ga", 0.8316, 0.9993, 0.0554], ["Ga", 0.6675, 0.1668, 0.0559], ["Ga", 0.8341, 0.5011, 0.0552], ["Ga", 0.9997, 0.8308, 0.0559], ["Ga", 0.9977, 0.3335, 0.0547], ["N", 0.0, 0.5, 0.0685], ["N", 0.1667, 0.8333, 0.0685], ["N", 0.0, 0.0, 0.0685], ["N", 0.1667, 0.3333, 0.0685], ["N", 0.3333, 0.6667, 0.0685], ["N", 0.3333, 0.1667, 0.0685], ["N", 0.5, 0.5, 0.0685], ["N", 0.6667, 0.8333, 0.0685], ["N", 0.5, 0.0, 0.0685], ["N", 0.6667, 0.3333, 0.0685], ["N", 0.8333, 0.6667, 0.0685], ["N", 0.8333, 0.1667, 0.0685], ["Ga", 0.0, 0.5, 0.1098], ["Ga", 0.1667, 0.8333, 0.1098], ["Ga", 0.0, 0.0, 0.1098], ["Ga", 0.1667, 0.3333, 0.1098], ["Ga", 0.3333, 0.6667, 0.1098], ["Ga", 0.3333, 0.1667, 0.1098], ["Ga", 0.5, 0.5, 0.1098], ["Ga", 0.6667, 0.8333, 0.1098], ["Ga", 0.5, 0.0, 0.1098], ["Ga", 0.6667, 0.3333, 0.1098], ["Ga", 0.8333, 0.6667, 0.1098], ["Ga", 0.8333, 0.1667, 0.1098], ["N", 0.1667, 0.6667, 0.1234], ["N", 0.3333, 1.0, 0.1234], ["N", 0.1667, 0.1667, 0.1234], ["N", 0.3333, 0.5, 0.1234], ["N", 0.5, 0.8333, 0.1234], ["N", 0.5, 0.3333, 0.1234], ["N", 0.6667, 0.6667, 0.1234], ["N", 0.8333, 1.0, 0.1234], ["N", 0.6667, 0.1667, 0.1234], ["N", 0.8333, 0.5, 0.1234], ["N", 0.0, 0.8333, 0.1234], ["N", 1.0, 0.3333, 0.1234], ["Ga", 0.1667, 0.6667, 0.1648], ["Ga", 0.3333, 1.0, 0.1648], ["Ga", 0.1667, 0.1667, 0.1648], ["Ga", 0.3333, 0.5, 0.1648], ["Ga", 0.5, 0.8333, 0.1648], ["Ga", 0.5, 0.3333, 0.1648], ["Ga", 0.6667, 0.6667, 0.1648], ["Ga", 0.8333, 1.0, 0.1648], ["Ga", 0.6667, 0.1667, 0.1648], ["Ga", 0.8333, 0.5, 0.1648], ["Ga", 0.0, 0.8333, 0.1648], ["Ga", 1.0, 0.3333, 0.1648], ["N", 0.0, 0.5, 0.1783], ["N", 0.1667, 0.8333, 0.1783], ["N", 0.0, 0.0, 0.1783], ["N", 0.1667, 0.3333, 0.1783], ["N", 0.3333, 0.6667, 0.1783], ["N", 0.3333, 0.1667, 0.1783], ["N", 0.5, 0.5, 0.1783], ["N", 0.6667, 0.8333, 0.1783], ["N", 0.5, 0.0, 0.1783], ["N", 0.6667, 0.3333, 0.1783], ["N", 0.8333, 0.6667, 0.1783], ["N", 0.8333, 0.1667, 0.1783], ["Ga", 0.0, 0.5, 0.2197], ["Ga", 0.1667, 0.8333, 0.2197], ["Ga", 0.0, 0.0, 0.2197], ["Ga", 0.1667, 0.3333, 0.2197], ["Ga", 0.3333, 0.6667, 0.2197], ["Ga", 0.3333, 0.1667, 0.2197], ["Ga", 0.5, 0.5, 0.2197], ["Ga", 0.6667, 0.8333, 0.2197], ["Ga", 0.5, 0.0, 0.2197], ["Ga", 0.6667, 0.3333, 0.2197], ["Ga", 0.8333, 0.6667, 0.2197], ["Ga", 0.8333, 0.1667, 0.2197], ["N", 0.1667, 0.6667, 0.2332], ["N", 0.3333, 1.0, 0.2332], ["N", 0.1667, 0.1667, 0.2332], ["N", 0.3333, 0.5, 0.2332], ["N", 0.5, 0.8333, 0.2332], ["N", 0.5, 0.3333, 0.2332], ["N", 0.6667, 0.6667, 0.2332], ["N", 0.8333, 1.0, 0.2332], ["N", 0.6667, 0.1667, 0.2332], ["N", 0.8333, 0.5, 0.2332], ["N", 0.0, 0.8333, 0.2332], ["N", 1.0, 0.3333, 0.2332], ["H", 0.3333, 1.0, 0.2548], ["H", 0.1667, 0.1667, 0.2548], ["H", 0.3333, 0.5, 0.2548], ["H", 0.5, 0.8333, 0.2548], ["H", 0.6667, 0.6667, 0.2548], ["H", 0.6667, 0.1667, 0.2548], ["H", 0.8333, 0.5, 0.2548], ["H", 0.0, 0.8333, 0.2548], ["H", 1.0, 0.3333, 0.2548], ["Si", 0.4207, 0.3428, 0.9418], ["Si", 0.9339, 0.131, 0.8813], ["O", 0.1258, 0.1696, 0.7434], ["O", 0.6219, 0.5385, 0.6771], ["O", 0.1596, 0.0072, 0.9163], ["O", 0.9709, 0.7766, 0.6773], ["O", 0.4204, 0.5485, 0.8204], ["O", 0.8003, 0.4519, 0.6797], ["O", 0.8705, 0.9826, 0.8654], ["O", 0.3463, 0.2749, 0.6881], ["Si", 0.5591, 0.1852, 0.9479], ["Si", 0.7624, 0.0121, 0.9341], ["O", 0.0622, 0.5332, 0.8443], ["Si", 0.1864, 0.8932, 0.9323], ["O", 0.255, 0.3548, 0.7834], ["O", 0.4587, 0.8061, 0.7657], ["Si", 0.4459, 0.8805, 0.9414], ["O", 0.2563, 0.6195, 0.8984], ["O", 0.7337, 0.3245, 0.6292], ["O", 0.7862, 0.1035, 0.9618], ["O", 0.917, 0.3051, 0.662], ["Ba", 0.3604, 0.5389, 0.68], ["N", 0.331, 0.887, 0.9184], ["N", 0.0234, 0.7423, 0.8165], ["O", 0.127, 0.9694, 0.7771], ["O", 0.5093, 0.5524, 0.6312], ["O", 0.8147, 0.3796, 0.7503], ["Si", 0.4304, 0.2104, 0.707], ["O", 0.7387, 0.38, 0.8354], ["O", 0.7046, 0.6766, 0.9143], ["O", 0.8482, 0.926, 0.9357], ["Si", 0.5885, 0.7769, 0.7571], ["O", 0.1401, 0.8039, 0.6344], ["O", 0.5865, 0.9475, 0.678], ["O", 0.9873, 0.1457, 0.7882], ["O", 0.7298, 0.921, 0.7495], ["O", 0.3176, 0.1655, 0.8747], ["Si", 0.798, 0.9125, 0.8352], ["O", 0.8048, 0.6333, 0.7178], ["N", 0.8569, 0.687, 0.9592], ["O", 0.3552, 0.2906, 0.8264], ["Si", 0.7346, 0.0699, 0.7448], ["O", 0.6819, 0.3101, 0.9651], ["O", 0.1668, 0.3713, 0.8352], ["O", 0.9929, 0.5308, 0.6329], ["O", 0.9869, 0.1996, 0.62], ["Si", 0.7666, 0.7595, 0.9445], ["O", 0.8513, 0.0434, 0.6647], ["O", 0.2789, 0.6578, 0.6286], ["Si", 0.2961, 0.3889, 0.8162], ["O", 0.0053, 0.4383, 0.7106], ["O", 0.9377, 0.2626, 0.8646], ["O", 0.0348, 0.9143, 0.7255], ["Si", 0.2409, 0.1872, 0.6623], ["N", 0.0739, 0.7266, 0.9207], ["O", 0.1831, 0.9185, 0.9656], ["O", 0.671, 0.7767, 0.6589], ["O", 0.7853, 0.6394, 0.6304], ["Si", 0.1066, 0.2619, 0.7674], ["Si", 0.0633, 0.8847, 0.6528], ["Ba", 0.6283, 0.1515, 0.8664], ["O", 0.5079, 0.7036, 0.7266], ["O", 0.573, 0.1747, 0.9156], ["Ba", 0.4706, 0.6343, 0.8818], ["O", 0.9922, 0.9361, 0.63], ["O", 0.573, 0.3636, 0.7178], ["O", 0.4221, 0.4457, 0.9652], ["Si", 0.0563, 0.9115, 0.8088], ["O", 0.672, 0.5183, 0.8717], ["O", 0.7725, 0.04, 0.8236], ["Si", 0.9267, 0.3466, 0.738], ["Si", 0.3873, 0.7511, 0.7346], ["O", 0.9209, 0.3131, 0.8125], ["O", 0.3084, 0.2288, 0.6312], ["O", 0.8206, 0.5083, 0.916], ["O", 0.6011, 0.0579, 0.7296], ["O", 0.1861, 0.7771, 0.868], ["Si", 0.6901, 0.9319, 0.6567], ["Si", 0.6577, 0.6296, 0.6483], ["O", 0.5471, 0.4137, 0.9196], ["O", 0.5932, 0.9097, 0.9262], ["Si", 0.7504, 0.5264, 0.8411], ["Si", 0.3219, 0.1407, 0.8404], ["Si", 0.5102, 0.0051, 0.7001], ["O", 0.3205, 0.1175, 0.734], ["O", 0.6563, 0.9515, 0.6237], ["Si", 0.1182, 0.6018, 0.7101], ["O", 0.4426, 0.1135, 0.8309], ["N", 0.4745, 0.1189, 0.6867], ["Si", 0.1532, 0.6604, 0.6457], ["O", 0.9842, 0.5228, 0.9606], ["N", 0.6449, 0.7693, 0.8379], ["Si", 0.1552, 0.0391, 0.7452], ["O", 0.8279, 0.1129, 0.9067], ["O", 0.0553, 0.3686, 0.7588], ["N", 0.1791, 0.6415, 0.678], ["O", 0.6454, 0.7521, 0.9648], ["Si", 0.0669, 0.6812, 0.8458], ["O", 0.2836, 0.2805, 0.9226], ["O", 0.9059, 0.9014, 0.8131], ["O", 0.1638, 0.0244, 0.8313], ["Si", 0.5891, 0.646, 0.8137], ["Si", 0.9689, 0.1963, 0.6546], ["Si", 0.6936, 0.5272, 0.9055], ["Si", 0.9358, 0.6079, 0.9403], ["Si", 0.8525, 0.402, 0.6525], ["O", 0.6093, 0.6827, 0.7796], ["Si", 0.9669, 0.7589, 0.7119], ["O", 0.1245, 0.2404, 0.6661], ["O", 0.3804, 0.8582, 0.713], ["O", 0.1797, 0.0232, 0.6686], ["Si", 0.21, 0.7323, 0.9005], ["Si", 0.0229, 0.3748, 0.8396], ["O", 0.8696, 0.1822, 0.7278], ["Ba", 0.6196, 0.3066, 0.7839], ["O", 0.7389, 0.1303, 0.7767], ["O", 0.0641, 0.7002, 0.7235], ["N", 0.9125, 0.6787, 0.8438], ["O", 0.502, 0.0245, 0.9629], ["Si", 0.7023, 0.4903, 0.6998], ["O", 0.4167, 0.2045, 0.958], ["O", 0.2406, 0.6104, 0.7316], ["O", 0.658, 0.5444, 0.8156], ["Si", 0.2138, 0.152, 0.9], ["O", 0.0896, 0.1741, 0.889], ["O", 0.3732, 0.7466, 0.9618], ["Si", 0.8567, 0.1568, 0.8003]]}, "structure_after_r2scan": {"lattice_angstrom": [[9.567, 5.524, 0.0], [-9.567, 5.524, 0.0], [0.0, 0.0, 47.29]], "sites_fractional": [["Ga", 0.9928, 0.5027, 0.5914], ["Ga", 0.1611, 0.8325, 0.5918], ["Ga", 0.9951, 0.9925, 0.5934], ["Ga", 0.1473, 0.3189, 0.5913], ["Ga", 0.3237, 0.6611, 0.5919], ["Ga", 0.3299, 0.1741, 0.5954], ["Ga", 0.4962, 0.5029, 0.5939], ["Ga", 0.6624, 0.8402, 0.5915], ["Ga", 0.4987, 0.9971, 0.5954], ["Ga", 0.6712, 0.3303, 0.5944], ["Ga", 0.8234, 0.6645, 0.5926], ["Ga", 0.8386, 0.1622, 0.5922], ["N", 0.1598, 0.6669, 0.5788], ["N", 0.3295, 0.004, 0.5824], ["N", 0.1606, 0.1608, 0.5794], ["N", 0.3221, 0.49, 0.581], ["N", 0.4895, 0.8278, 0.5793], ["N", 0.5028, 0.3355, 0.5822], ["N", 0.6602, 0.6705, 0.5793], ["N", 0.835, 0.9973, 0.578], ["N", 0.6679, 0.1615, 0.5806], ["N", 0.8276, 0.5004, 0.5792], ["N", 0.9938, 0.8262, 0.5789], ["N", 0.9944, 0.3396, 0.5782], ["Ga", 0.1656, 0.6668, 0.5377], ["Ga", 0.3333, 0.0011, 0.5392], ["Ga", 0.1659, 0.1651, 0.5382], ["Ga", 0.3322, 0.4986, 0.5387], ["Ga", 0.4988, 0.8331, 0.5381], ["Ga", 0.5008, 0.3337, 0.5394], ["Ga", 0.6661, 0.6676, 0.5382], ["Ga", 0.8342, 0.9996, 0.5375], ["Ga", 0.6668, 0.1659, 0.5388], ["Ga", 0.8324, 0.5001, 0.5381], ["Ga", 0.999, 0.8324, 0.5381], ["Ga", 0.9992, 0.3344, 0.5373], ["N", 0.0, 0.5, 0.5249], ["N", 0.1667, 0.8333, 0.5249], ["N", 0.0, 0.0, 0.5249], ["N", 0.1667, 0.3333, 0.5249], ["N", 0.3333, 0.6667, 0.5249], ["N", 0.3333, 0.1667, 0.5249], ["N", 0.5, 0.5, 0.5249], ["N", 0.6667, 0.8333, 0.5249], ["N", 0.5, 0.0, 0.5249], ["N", 0.6667, 0.3333, 0.5249], ["N", 0.8333, 0.6667, 0.5249], ["N", 0.8333, 0.1667, 0.5249], ["Ga", 0.0, 0.5, 0.4835], ["Ga", 0.1667, 0.8333, 0.4835], ["Ga", 0.0, 0.0, 0.4835], ["Ga", 0.1667, 0.3333, 0.4835], ["Ga", 0.3333, 0.6667, 0.4835], ["Ga", 0.3333, 0.1667, 0.4835], ["Ga", 0.5, 0.5, 0.4835], ["Ga", 0.6667, 0.8333, 0.4835], ["Ga", 0.5, 0.0, 0.4835], ["Ga", 0.6667, 0.3333, 0.4835], ["Ga", 0.8333, 0.6667, 0.4835], ["Ga", 0.8333, 0.1667, 0.4835], ["N", 0.1667, 0.6667, 0.4699], ["N", 0.3333, 1.0, 0.4699], ["N", 0.1667, 0.1667, 0.4699], ["N", 0.3333, 0.5, 0.4699], ["N", 0.5, 0.8333, 0.4699], ["N", 0.5, 0.3333, 0.4699], ["N", 0.6667, 0.6667, 0.4699], ["N", 0.8333, 1.0, 0.4699], ["N", 0.6667, 0.1667, 0.4699], ["N", 0.8333, 0.5, 0.4699], ["N", 0.0, 0.8333, 0.4699], ["N", 1.0, 0.3333, 0.4699], ["Ga", 0.1667, 0.6667, 0.4285], ["Ga", 0.3333, 1.0, 0.4285], ["Ga", 0.1667, 0.1667, 0.4285], ["Ga", 0.3333, 0.5, 0.4285], ["Ga", 0.5, 0.8333, 0.4285], ["Ga", 0.5, 0.3333, 0.4285], ["Ga", 0.6667, 0.6667, 0.4285], ["Ga", 0.8333, 1.0, 0.4285], ["Ga", 0.6667, 0.1667, 0.4285], ["Ga", 0.8333, 0.5, 0.4285], ["Ga", 0.0, 0.8333, 0.4285], ["Ga", 1.0, 0.3333, 0.4285], ["N", 0.0, 0.5, 0.415], ["N", 0.1667, 0.8333, 0.415], ["N", 0.0, 0.0, 0.415], ["N", 0.1667, 0.3333, 0.415], ["N", 0.3333, 0.6667, 0.415], ["N", 0.3333, 0.1667, 0.415], ["N", 0.5, 0.5, 0.415], ["N", 0.6667, 0.8333, 0.415], ["N", 0.5, 0.0, 0.415], ["N", 0.6667, 0.3333, 0.415], ["N", 0.8333, 0.6667, 0.415], ["N", 0.8333, 0.1667, 0.415], ["Ga", 0.0, 0.5, 0.3736], ["Ga", 0.1667, 0.8333, 0.3736], ["Ga", 0.0, 0.0, 0.3736], ["Ga", 0.1667, 0.3333, 0.3736], ["Ga", 0.3333, 0.6667, 0.3736], ["Ga", 0.3333, 0.1667, 0.3736], ["Ga", 0.5, 0.5, 0.3736], ["Ga", 0.6667, 0.8333, 0.3736], ["Ga", 0.5, 0.0, 0.3736], ["Ga", 0.6667, 0.3333, 0.3736], ["Ga", 0.8333, 0.6667, 0.3736], ["Ga", 0.8333, 0.1667, 0.3736], ["N", 0.1667, 0.6667, 0.3601], ["N", 0.3333, 1.0, 0.3601], ["N", 0.1667, 0.1667, 0.3601], ["N", 0.3333, 0.5, 0.3601], ["N", 0.5, 0.8333, 0.3601], ["N", 0.5, 0.3333, 0.3601], ["N", 0.6667, 0.6667, 0.3601], ["N", 0.8333, 1.0, 0.3601], ["N", 0.6667, 0.1667, 0.3601], ["N", 0.8333, 0.5, 0.3601], ["N", 0.0, 0.8333, 0.3601], ["N", 1.0, 0.3333, 0.3601], ["H", 0.3333, 1.0, 0.3385], ["H", 0.1667, 0.1667, 0.3385], ["H", 0.3333, 0.5, 0.3385], ["H", 0.5, 0.8333, 0.3385], ["H", 0.6667, 0.6667, 0.3385], ["H", 0.6667, 0.1667, 0.3385], ["H", 0.8333, 0.5, 0.3385], ["H", 0.0, 0.8333, 0.3385], ["H", 1.0, 0.3333, 0.3385], ["Ga", 0.0005, 0.5039, 0.9984], ["Ga", 0.1724, 0.8392, 0.0007], ["Ga", 0.0063, 0.0001, 0.0054], ["Ga", 0.1708, 0.3403, 0.997], ["Ga", 0.3424, 0.6791, 0.9979], ["Ga", 0.3452, 0.1676, 0.9994], ["Ga", 0.4994, 0.5002, 0.0003], ["Ga", 0.6689, 0.8247, 0.0009], ["Ga", 0.5079, 0.0029, 0.0032], ["Ga", 0.6748, 0.3363, 0.0027], ["Ga", 0.8367, 0.6664, 0.9988], ["Ga", 0.8323, 0.1621, 0.9985], ["N", 0.1713, 0.6705, 0.0122], ["N", 0.3412, 0.0039, 0.0146], ["N", 0.1764, 0.1704, 0.0112], ["N", 0.3351, 0.5085, 0.0127], ["N", 0.5095, 0.8373, 0.0143], ["N", 0.5036, 0.3344, 0.0139], ["N", 0.6691, 0.6594, 0.0147], ["N", 0.8369, 0.9972, 0.0133], ["N", 0.6735, 0.1673, 0.0151], ["N", 0.8384, 0.5044, 0.0144], ["N", 0.003, 0.8329, 0.0145], ["N", 0.9988, 0.3332, 0.0112], ["Ga", 0.1674, 0.6666, 0.054], ["Ga", 0.3341, 0.0009, 0.0555], ["Ga", 0.1695, 0.1689, 0.0548], ["Ga", 0.3335, 0.5019, 0.0542], ["Ga", 0.5007, 0.833, 0.0552], ["Ga", 0.5006, 0.3339, 0.055], ["Ga", 0.6671, 0.6649, 0.0552], ["Ga", 0.8324, 0.9997, 0.0552], ["Ga", 0.668, 0.1669, 0.0556], ["Ga", 0.8345, 0.5013, 0.055], ["Ga", 0.9996, 0.8315, 0.0556], ["Ga", 0.9995, 0.3336, 0.0537], ["N", 0.0, 0.5, 0.0685], ["N", 0.1667, 0.8333, 0.0685], ["N", 0.0, 0.0, 0.0685], ["N", 0.1667, 0.3333, 0.0685], ["N", 0.3333, 0.6667, 0.0685], ["N", 0.3333, 0.1667, 0.0685], ["N", 0.5, 0.5, 0.0685], ["N", 0.6667, 0.8333, 0.0685], ["N", 0.5, 0.0, 0.0685], ["N", 0.6667, 0.3333, 0.0685], ["N", 0.8333, 0.6667, 0.0685], ["N", 0.8333, 0.1667, 0.0685], ["Ga", 0.0, 0.5, 0.1098], ["Ga", 0.1667, 0.8333, 0.1098], ["Ga", 0.0, 0.0, 0.1098], ["Ga", 0.1667, 0.3333, 0.1098], ["Ga", 0.3333, 0.6667, 0.1098], ["Ga", 0.3333, 0.1667, 0.1098], ["Ga", 0.5, 0.5, 0.1098], ["Ga", 0.6667, 0.8333, 0.1098], ["Ga", 0.5, 0.0, 0.1098], ["Ga", 0.6667, 0.3333, 0.1098], ["Ga", 0.8333, 0.6667, 0.1098], ["Ga", 0.8333, 0.1667, 0.1098], ["N", 0.1667, 0.6667, 0.1234], ["N", 0.3333, 1.0, 0.1234], ["N", 0.1667, 0.1667, 0.1234], ["N", 0.3333, 0.5, 0.1234], ["N", 0.5, 0.8333, 0.1234], ["N", 0.5, 0.3333, 0.1234], ["N", 0.6667, 0.6667, 0.1234], ["N", 0.8333, 1.0, 0.1234], ["N", 0.6667, 0.1667, 0.1234], ["N", 0.8333, 0.5, 0.1234], ["N", 0.0, 0.8333, 0.1234], ["N", 1.0, 0.3333, 0.1234], ["Ga", 0.1667, 0.6667, 0.1648], ["Ga", 0.3333, 1.0, 0.1648], ["Ga", 0.1667, 0.1667, 0.1648], ["Ga", 0.3333, 0.5, 0.1648], ["Ga", 0.5, 0.8333, 0.1648], ["Ga", 0.5, 0.3333, 0.1648], ["Ga", 0.6667, 0.6667, 0.1648], ["Ga", 0.8333, 1.0, 0.1648], ["Ga", 0.6667, 0.1667, 0.1648], ["Ga", 0.8333, 0.5, 0.1648], ["Ga", 0.0, 0.8333, 0.1648], ["Ga", 1.0, 0.3333, 0.1648], ["N", 0.0, 0.5, 0.1783], ["N", 0.1667, 0.8333, 0.1783], ["N", 0.0, 0.0, 0.1783], ["N", 0.1667, 0.3333, 0.1783], ["N", 0.3333, 0.6667, 0.1783], ["N", 0.3333, 0.1667, 0.1783], ["N", 0.5, 0.5, 0.1783], ["N", 0.6667, 0.8333, 0.1783], ["N", 0.5, 0.0, 0.1783], ["N", 0.6667, 0.3333, 0.1783], ["N", 0.8333, 0.6667, 0.1783], ["N", 0.8333, 0.1667, 0.1783], ["Ga", 0.0, 0.5, 0.2197], ["Ga", 0.1667, 0.8333, 0.2197], ["Ga", 0.0, 0.0, 0.2197], ["Ga", 0.1667, 0.3333, 0.2197], ["Ga", 0.3333, 0.6667, 0.2197], ["Ga", 0.3333, 0.1667, 0.2197], ["Ga", 0.5, 0.5, 0.2197], ["Ga", 0.6667, 0.8333, 0.2197], ["Ga", 0.5, 0.0, 0.2197], ["Ga", 0.6667, 0.3333, 0.2197], ["Ga", 0.8333, 0.6667, 0.2197], ["Ga", 0.8333, 0.1667, 0.2197], ["N", 0.1667, 0.6667, 0.2332], ["N", 0.3333, 1.0, 0.2332], ["N", 0.1667, 0.1667, 0.2332], ["N", 0.3333, 0.5, 0.2332], ["N", 0.5, 0.8333, 0.2332], ["N", 0.5, 0.3333, 0.2332], ["N", 0.6667, 0.6667, 0.2332], ["N", 0.8333, 1.0, 0.2332], ["N", 0.6667, 0.1667, 0.2332], ["N", 0.8333, 0.5, 0.2332], ["N", 0.0, 0.8333, 0.2332], ["N", 1.0, 0.3333, 0.2332], ["H", 0.3333, 1.0, 0.2548], ["H", 0.1667, 0.1667, 0.2548], ["H", 0.3333, 0.5, 0.2548], ["H", 0.5, 0.8333, 0.2548], ["H", 0.6667, 0.6667, 0.2548], ["H", 0.6667, 0.1667, 0.2548], ["H", 0.8333, 0.5, 0.2548], ["H", 0.0, 0.8333, 0.2548], ["H", 1.0, 0.3333, 0.2548], ["Si", 0.4249, 0.3443, 0.9405], ["Si", 0.9384, 0.1306, 0.8805], ["O", 0.1297, 0.1605, 0.7428], ["O", 0.6159, 0.5181, 0.6758], ["O", 0.1557, 0.0059, 0.9184], ["O", 0.9692, 0.7713, 0.6769], ["O", 0.4261, 0.5504, 0.8152], ["O", 0.8071, 0.4486, 0.6815], ["O", 0.8645, 0.979, 0.8656], ["O", 0.3458, 0.2695, 0.6885], ["Si", 0.5635, 0.188, 0.9475], ["Si", 0.7683, 0.0178, 0.9335], ["O", 0.0531, 0.5296, 0.845], ["Si", 0.1895, 0.8929, 0.9327], ["O", 0.2657, 0.3213, 0.785], ["O", 0.4814, 0.8228, 0.7654], ["Si", 0.4513, 0.8848, 0.941], ["O", 0.2681, 0.6256, 0.8987], ["O", 0.7342, 0.3266, 0.6302], ["O", 0.7914, 0.1056, 0.9617], ["O", 0.9135, 0.2969, 0.6631], ["Ba", 0.3578, 0.5353, 0.6799], ["N", 0.335, 0.8907, 0.9184], ["N", 0.0305, 0.7473, 0.817], ["O", 0.1303, 0.9633, 0.7764], ["O", 0.5108, 0.5583, 0.6313], ["O", 0.8471, 0.3849, 0.7508], ["Si", 0.432, 0.2045, 0.7064], ["O", 0.749, 0.3867, 0.8359], ["O", 0.701, 0.6753, 0.9142], ["O", 0.8505, 0.9281, 0.9345], ["Si", 0.601, 0.7821, 0.755], ["O", 0.1381, 0.7995, 0.6343], ["O", 0.5826, 0.9367, 0.6765], ["O", 0.9917, 0.1434, 0.7881], ["O", 0.7428, 0.9205, 0.7452], ["O", 0.3195, 0.1453, 0.8764], ["Si", 0.7993, 0.9098, 0.8349], ["O", 0.7953, 0.6295, 0.717], ["N", 0.8593, 0.6913, 0.9588], ["O", 0.3535, 0.3093, 0.8362], ["Si", 0.7529, 0.0728, 0.7421], ["O", 0.6841, 0.3131, 0.9651], ["O", 0.1691, 0.3892, 0.8305], ["O", 0.995, 0.5265, 0.6346], ["O", 0.981, 0.1927, 0.6209], ["Si", 0.7678, 0.7627, 0.9439], ["O", 0.8536, 0.0376, 0.6675], ["O", 0.2738, 0.6456, 0.6292], ["Si", 0.3015, 0.3901, 0.8161], ["O", 0.0356, 0.4405, 0.7102], ["O", 0.9453, 0.261, 0.8627], ["O", 0.032, 0.9066, 0.7251], ["Si", 0.2409, 0.1832, 0.6625], ["N", 0.0794, 0.7265, 0.9208], ["O", 0.1872, 0.9168, 0.9661], ["O", 0.6762, 0.766, 0.6637], ["O", 0.7849, 0.6372, 0.6307], ["Si", 0.1186, 0.2518, 0.7678], ["Si", 0.0627, 0.8807, 0.6527], ["Ba", 0.6327, 0.1579, 0.866], ["O", 0.5059, 0.7029, 0.7263], ["O", 0.5839, 0.1773, 0.9156], ["Ba", 0.4601, 0.6071, 0.8787], ["O", 0.9924, 0.9342, 0.6302], ["O", 0.5746, 0.356, 0.7186], ["O", 0.4396, 0.4546, 0.9635], ["Si", 0.0636, 0.9157, 0.8087], ["O", 0.6756, 0.5226, 0.871], ["O", 0.7729, 0.0361, 0.8227], ["Si", 0.9579, 0.3512, 0.7381], ["Si", 0.3963, 0.7634, 0.7355], ["O", 0.9137, 0.3072, 0.8109], ["O", 0.3077, 0.2267, 0.6315], ["O", 0.8231, 0.5127, 0.9157], ["O", 0.6298, 0.0725, 0.7251], ["O", 0.1903, 0.7758, 0.8679], ["Si", 0.6957, 0.9201, 0.6583], ["Si", 0.6573, 0.6236, 0.649], ["O", 0.5477, 0.41, 0.9173], ["O", 0.5993, 0.9161, 0.926], ["Si", 0.7557, 0.5313, 0.8407], ["Si", 0.3282, 0.1502, 0.8416], ["Si", 0.521, 0.0093, 0.6983], ["O", 0.3213, 0.106, 0.7328], ["O", 0.6724, 0.9346, 0.625], ["Si", 0.1259, 0.6089, 0.7109], ["O", 0.454, 0.1377, 0.8293], ["N", 0.4819, 0.1213, 0.6852], ["Si", 0.1551, 0.6597, 0.6466], ["O", 0.9833, 0.5263, 0.961], ["N", 0.6474, 0.7639, 0.8368], ["Si", 0.1571, 0.0294, 0.7443], ["O", 0.8394, 0.122, 0.9066], ["O", 0.0877, 0.3734, 0.759], ["N", 0.1916, 0.6583, 0.6793], ["O", 0.6506, 0.7589, 0.9648], ["Si", 0.0673, 0.682, 0.8463], ["O", 0.2862, 0.2805, 0.9215], ["O", 0.9132, 0.905, 0.8136], ["O", 0.1744, 0.0383, 0.8294], ["Si", 0.5969, 0.6472, 0.8114], ["Si", 0.9668, 0.1891, 0.6555], ["Si", 0.6954, 0.5294, 0.9049], ["Si", 0.9383, 0.6113, 0.9401], ["Si", 0.8532, 0.3973, 0.6535], ["O", 0.6261, 0.6906, 0.7776], ["Si", 0.9593, 0.7516, 0.7114], ["O", 0.1246, 0.2365, 0.6664], ["O", 0.3928, 0.8735, 0.7145], ["O", 0.1798, 0.0189, 0.6687], ["Si", 0.2169, 0.7347, 0.9006], ["Si", 0.0197, 0.3753, 0.8375], ["O", 0.898, 0.1866, 0.7285], ["Ba", 0.6469, 0.3123, 0.7835], ["O", 0.7435, 0.1207, 0.7746], ["O", 0.0478, 0.6855, 0.7238], ["N", 0.9157, 0.6852, 0.8446], ["O", 0.5058, 0.0278, 0.9628], ["Si", 0.7, 0.4819, 0.6997], ["O", 0.4207, 0.2068, 0.957], ["O", 0.2435, 0.6314, 0.7351], ["O", 0.6635, 0.5437, 0.8144], ["Si", 0.2152, 0.1461, 0.9003], ["O", 0.095, 0.1687, 0.8866], ["O", 0.3787, 0.7524, 0.9618], ["Si", 0.8577, 0.1507, 0.7991]]}, "definitions": "The barrier for holes is the channel's valence edge less the insulator's, and that for electrons is the insulator's conduction edge less the channel's. By our own rule, the glass's valence edge passes over one filled level for every 20 anions, which in oxides usually puts it 0.2 to 0.7 eV under the highest, and with nitrogen can put it further. Its conduction edge passes over up to as many empty levels that are spread over fewer than ten atoms.", "run_times": ["r²SCAN and HSE06 on the channel's crystal (4 atoms): 11 s on 16 vCPUs (Intel Xeon).", "melt, quench and vibrations of the glass with PET-MAD, 6 runs (115 atoms): 1,349 to 2,740 s each on 4 vCPUs (AMD EPYC, Intel Xeon).", "r²SCAN relaxation of the glass in the DFT code, 6 runs (115 atoms): 161 to 673 s each on 16 vCPUs (Intel Xeon).", "levels of the glass in the DFT code, once with HSE06 and twice with dielectric-dependent PBE0, 6 runs (115 atoms): 286 to 429 s each on 16 vCPUs (Intel Xeon).", "melt and quench of the insulator on the channel with PET-MAD, 10 runs (295 atoms): 573 to 3,715 s each on 16 vCPUs (AMD EPYC, Intel Xeon).", "r²SCAN relaxation of the stack in the DFT code, 10 runs (385 atoms): 445 to 1,154 s each on 16 vCPUs (Intel Xeon)."]}